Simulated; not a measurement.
{"material": "amorphous Hf₆₁Al₂₅Zr₉Sc₅ oxide", "family": "amorphous high-κ oxides", "design": {"base": "Hf", "second": "Sc", "second_percent": 5, "third": "Zr", "third_percent": 9, "fourth": "Al", "fourth_percent": 25, "nitrogen": 0}, "nominal_atomic_percent": {"Al": 8.77, "Hf": 21.4, "O": 64.91, "Sc": 1.75, "Zr": 3.16}, "method": "One cell of this glass, which learned potentials quenched from the melt and DFT then relaxed. One cell's values scatter about the glass's. Springs kept the hot anions from pairing. So fast a quench leaves more disorder than a real glass has, and the composition may really crystallise or unmix. VASP then calculated the cells in r²SCAN+rVV10 at one k-point, without spin. A cell counts as relaxed if no force is over 0.15 eV/Å. A learned potential proposes how the ions follow a strain or a field, and directions in which it slides are pinned. That can leave one cell's modulus a fifth too high. The moduli are Voigt's averages, an upper bound. Neighbours are counted within 1.32 times the cation's usual distance to its three nearest anions, and their means are over the cations. The mean bond length averages each kind of bond's median. The formation energy is from the elements' crystals and molecules, whose runs had their own cutoff and k-meshes, with no correction. The electrons' responses are plain r²SCAN's. The spectrum is of independent electrons on a finer mesh, with the empty bands raised by HSE06's shift. Tauc's line is fitted where α is 30,000 to 200,000 per cm, and no gap is given where it ends well below the cells' lowest transitions. The index is at 633 nm, from ε∞ in a finite field, with that spectrum's dispersion.", "check_against_measurements": {"summary": "Against measurements on dense films and bulk glasses of oxides and oxynitrides, this method's mean error, and its root-mean-square error in a change, were: density 1% low and 5% (45 cases); Young's modulus 18% low and 21% (29 cases); index 1% high and 3% (34 cases); dielectric constant κ 3% low and 37% (76 cases); Tauc gap 13% low and 23% (31 cases, and 1 with no value). Over amorphous materials of all sorts, they were 1% high and 2% for 50 bond lengths, and 1% high and 13% for 53 coordination numbers. No formation energy or thermal conductivity was compared.", "properties": {"density": {"bar": "met", "least_change_taken_as_resolved": "12%"}, "Young's modulus": {"bar": "missed, with an error in a change of 21% (23% among films), against a bar of 11% and 64% for predicting no change", "least_change_taken_as_resolved": "26%"}, "refractive index": {"bar": "missed, with an error in a change of 4.1% among films, against a bar of 3.5% and 19% for predicting no change", "least_change_taken_as_resolved": "7%"}, "dielectric constant κ": {"bar": "missed, with an error in a change of 37% (45% among films), against a bar of 15% and 90% for predicting no change", "least_change_taken_as_resolved": "57%"}, "Tauc gap": {"bar": "missed, with an error in a change of 23%, against a bar of 9% and 39% for predicting no change", "least_change_taken_as_resolved": "26%"}, "mean bond length": {"bar": "missed, with an error in a change of 2.7% among films, against a bar of 2% and 22% for predicting no change", "least_change_taken_as_resolved": "4%"}, "mean coordination number": {"bar": "missed, with an error in a change of 13% (15% among films), against a bar of 10% and 69% for predicting no change", "least_change_taken_as_resolved": "17%"}}}, "atoms_in_the_cell": {"Al": 8, "Hf": 21, "O": 63, "Sc": 2, "Zr": 3}, "density_g_per_cm3": 8.103, "youngs_modulus_gpa": 161.47, "mean_coordination": 6.294, "mean_bond_length_angstrom": 2.076, "formation_energy_ev_per_atom": -3.63, "static_dielectric_constant": 20.224, "refractive_index": 2.08, "tauc_gap_ev": 5.127, "bulk_modulus_gpa": 144.354, "shear_modulus_gpa": 61.462, "electronic_dielectric_constant": 4.205, "hse06_gap_between_levels_at_gamma_ev": 5.215, "failures": [], "structure_from_the_learned_potential": {"cubic_cell_side_angstrom": 10.323, "positions_angstrom": {"Al": [[6.931, 6.541, 2.479], [0.854, 0.568, 9.949], [3.214, 4.822, 8.338], [0.734, 6.25, 10.142], [4.812, 4.314, 3.025], [2.103, 3.411, 5.1], [3.864, 0.285, 0.834], [0.662, 0.549, 7.043]], "Hf": [[0.912, 1.052, 2.783], [3.983, 1.538, 3.592], [7.592, 1.428, 7.727], [2.593, 3.81, 1.326], [5.389, 8.936, 3.15], [0.738, 5.944, 6.58], [1.531, 8.549, 4.369], [3.64, 1.629, 8.372], [9.274, 3.333, 4.976], [10.181, 5.831, 3.29], [5.401, 3.344, 6.003], [8.104, 4.578, 8.042], [5.216, 9.922, 6.425], [9.261, 8.321, 8.329], [5.632, 6.658, 8.488], [4.251, 6.724, 5.498], [3.864, 7.098, 0.872], [6.098, 3.918, 0.259], [9.629, 8.65, 1.704], [8.834, 10.153, 5.145], [7.432, 1.137, 2.567]], "O": [[2.991, 3.453, 3.424], [4.575, 3.291, 1.388], [8.304, 1.686, 4.304], [8.625, 6.918, 2.403], [3.838, 9.002, 1.61], [5.412, 0.504, 2.157], [0.809, 4.716, 4.71], [6.569, 5.592, 6.887], [7.218, 7.921, 8.912], [7.448, 3.173, 6.405], [5.443, 1.462, 7.334], [3.451, 9.986, 7.396], [4.362, 5.492, 9.827], [4.744, 4.922, 4.809], [6.263, 5.008, 2.093], [6.33, 7.128, 4.083], [9.391, 1.258, 6.718], [4.868, 0.02, 4.606], [5.64, 2.759, 3.868], [3.604, 2.329, 5.533], [0.68, 10.008, 1.105], [9.486, 4.487, 9.603], [10.047, 9.691, 3.486], [5.618, 7.946, 6.541], [9.853, 4.017, 6.933], [9.805, 7.568, 10.224], [9.316, 1.397, 1.977], [7.979, 10.227, 8.94], [2.232, 6.973, 5.543], [3.611, 5.577, 2.166], [5.095, 0.635, 9.843], [3.816, 6.356, 7.494], [0.868, 5.211, 1.276], [1.454, 5.357, 8.758], [2.911, 1.401, 1.828], [7.32, 9.64, 3.737], [2.625, 0.313, 9.77], [7.168, 2.967, 9.0], [7.094, 0.215, 6.213], [0.739, 2.215, 4.595], [7.371, 2.733, 1.234], [2.341, 0.046, 3.849], [2.161, 7.401, 10.238], [0.981, 2.73, 1.647], [4.506, 3.645, 7.826], [7.87, 9.67, 1.235], [10.063, 7.097, 4.986], [1.76, 1.774, 7.566], [10.252, 2.016, 9.683], [0.454, 9.877, 8.549], [8.517, 8.598, 6.435], [6.919, 5.452, 9.545], [4.664, 8.201, 9.462], [3.793, 8.082, 4.091], [9.032, 6.374, 7.468], [9.309, 4.001, 2.891], [0.591, 9.691, 5.8], [2.18, 4.33, 6.725], [2.702, 3.247, 9.575], [5.983, 7.698, 1.491], [0.902, 7.556, 2.672], [0.873, 7.637, 7.76], [8.422, 5.213, 4.769]], "Sc": [[2.442, 8.622, 8.602], [0.78, 3.4, 8.464]], "Zr": [[7.793, 6.851, 5.663], [6.489, 9.367, 10.117], [9.456, 3.254, 0.998]]}}, "structure_relaxed_by_dft": {"cubic_cell_side_angstrom": 10.302, "positions_angstrom": {"Al": [[6.91, 6.519, 2.46], [0.845, 0.589, 9.924], [3.209, 4.81, 8.317], [0.667, 6.184, 10.102], [4.806, 4.29, 3.015], [2.114, 3.4, 5.103], [3.852, 0.309, 0.841], [0.681, 0.551, 7.017]], "Hf": [[0.889, 1.049, 2.775], [3.968, 1.515, 3.603], [7.606, 1.429, 7.727], [2.57, 3.783, 1.342], [5.375, 8.911, 3.13], [0.746, 5.941, 6.572], [1.532, 8.527, 4.345], [3.649, 1.631, 8.351], [9.265, 3.324, 4.979], [10.169, 5.804, 3.269], [5.416, 3.34, 5.994], [8.095, 4.59, 8.03], [5.233, 9.904, 6.434], [9.233, 8.323, 8.313], [5.612, 6.647, 8.463], [4.244, 6.708, 5.467], [3.818, 7.081, 0.867], [6.05, 3.913, 0.237], [9.598, 8.63, 1.695], [8.828, 10.137, 5.13], [7.386, 1.164, 2.584]], "O": [[2.993, 3.431, 3.435], [4.56, 3.264, 1.398], [8.305, 1.686, 4.3], [8.607, 6.888, 2.396], [3.832, 8.994, 1.588], [5.376, 0.516, 2.159], [0.814, 4.707, 4.707], [6.559, 5.569, 6.868], [7.184, 7.907, 8.884], [7.46, 3.168, 6.412], [5.465, 1.468, 7.337], [3.455, 9.976, 7.391], [4.351, 5.484, 9.809], [4.736, 4.902, 4.793], [6.245, 4.984, 2.08], [6.312, 7.11, 4.062], [9.39, 1.266, 6.704], [4.86, 10.289, 4.61], [5.657, 2.732, 3.875], [3.616, 2.315, 5.552], [0.666, 9.995, 1.092], [9.511, 4.563, 9.612], [10.037, 9.657, 3.473], [5.597, 7.925, 6.522], [9.844, 4.02, 6.935], [9.764, 7.55, 10.196], [9.264, 1.376, 1.968], [7.978, 10.187, 8.918], [2.229, 6.967, 5.534], [3.603, 5.549, 2.161], [5.086, 0.654, 9.823], [3.814, 6.327, 7.461], [0.886, 5.194, 1.29], [1.452, 5.365, 8.703], [2.889, 1.413, 1.835], [7.314, 9.626, 3.727], [2.616, 0.344, 9.762], [7.214, 2.966, 9.011], [7.099, 0.229, 6.2], [0.755, 2.205, 4.594], [7.326, 2.741, 1.246], [2.348, 0.043, 3.828], [2.12, 7.359, 10.21], [0.946, 2.703, 1.622], [4.524, 3.638, 7.843], [7.836, 9.634, 1.234], [10.026, 7.079, 4.97], [1.759, 1.776, 7.563], [10.193, 2.023, 9.644], [0.453, 9.872, 8.527], [8.501, 8.591, 6.42], [6.903, 5.446, 9.523], [4.63, 8.185, 9.438], [3.777, 8.04, 4.041], [9.012, 6.375, 7.449], [9.298, 3.973, 2.887], [0.605, 9.677, 5.778], [2.194, 4.315, 6.709], [2.687, 3.263, 9.557], [5.959, 7.664, 1.469], [0.899, 7.533, 2.656], [0.87, 7.647, 7.73], [8.408, 5.187, 4.763]], "Sc": [[2.424, 8.609, 8.598], [0.791, 3.399, 8.446]], "Zr": [[7.798, 6.842, 5.635], [6.461, 9.337, 10.104], [9.39, 3.234, 0.987]]}}, "run_times": ["melt and quench on the learned potential PET-MAD-S 1.6 (with VASP's single points, to correct its pressure), 6 runs (97 to 102 atoms): 5,771 to 10,113 s each on 4 vCPUs (AMD EPYC).", "r²SCAN+rVV10 relaxation in VASP, 6 runs (97 to 102 atoms): 307 to 1,034 s each on 16 vCPUs (AMD EPYC).", "r²SCAN response to a field in VASP, 4 runs (97 to 102 atoms): 1,002 to 2,193 s each on 16 vCPUs (AMD EPYC, Intel Xeon).", "r²SCAN+rVV10 force constants in VASP, 4 runs (97 to 102 atoms): 335 to 822 s each on 16 vCPUs (AMD EPYC, Intel Xeon).", "r²SCAN+rVV10 elastic constants in VASP, 6 runs (97 to 102 atoms): 684 to 1,364 s each on 16 vCPUs (AMD EPYC, Intel Xeon).", "HSE06 levels in VASP, 4 runs (97 to 102 atoms): 135 to 341 s each on 16 vCPUs (AMD EPYC, Intel Xeon).", "r²SCAN optical spectrum in VASP, 4 runs (97 to 102 atoms): 370 to 982 s each on 16 vCPUs (AMD EPYC)."]}